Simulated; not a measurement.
{"material": "amorphous SiO₂/largely crystalline HfO₂ with an oxide layer of 75% C and 25% Lu", "family": "dipole layers between amorphous silica and largely crystalline hafnia", "design": {"dopant": "Lu", "codopant": "C", "share": 75}, "added_cations_1e14_per_cm2": {"C": 5.44, "Lu": 1.81}, "method": "Learned potentials made this structure. NEP89 quenched the two films, and PET-MAD relaxed them, and then, with every mass set to 25 u, melted the middle of the stack at 5000 K, held it at 3200 K for 4.5 ps, cooled it to 1400 K in 9 ps and then to 100 K, and relaxed it. r²SCAN in our DFT code at 500 eV (PAW, Γ point, dipole correction) then relaxed it for up to 12 steps, towards 0.12 eV/Å. Atoms tagged 0 stayed where the potentials put them, and those tagged 2 moved as one body. The undoped stacks' and crystalline oxides' values were calculated beforehand in our DFT code, with the same PAW files. A threshold shift is the vacuum step of a blank, which is the same stack with a layer of HfO₂, less this stack's. In trials with C alone, no chain of bonds joined the silica to the hafnia in 12 of 16 cells. The shift of such a cell is that of two separate faces with the oxide between them, and not of a bonded gate stack. About half of the carbon was free CO₂.", "check_against_measurements": {"summary": "This method missed its check against measured shifts twice. At first, against the stack with no layer, only three of La, Al, Y, Mg and Sc had the right sign, where four were asked. The blank was brought in after that, and Ti, Ta, Sr and three lanthanides were tried, the last with Y standing in for them in the melt. Differences between layers were then 0.32 V off (root mean square), where 0.25 was allowed and predicting no change gives 0.44. Against the blank, ten of the 11 shifts were too negative, and two of the three measured as positive weren't reproduced. The most negative shift was about twice the largest reported for it, and for the four new elements with negative measured shifts, differences were no better than predicting none. So the check supports a large change's direction, and not its size. Most measured doses are unknown, and two values are inferred from abstracts. The other elements, and the gap, thickness and energy, are unchecked.", "properties": {"threshold shift": {"bar": "missed, with differences between layers 0.32 V off, where 0.25 was allowed and predicting no change gives 0.44, and two of three measured positive shifts not reproduced", "least_change_taken_as_resolved": "0.75 V"}}}, "limits": "There is no silicon channel, gate metal or fixed charge, and the layer was put at the interface by hand. The potentials have no explicit long-range electrostatics. PET-MAD's energies favour large dipoles more than r²SCAN's do, so it probably exaggerates differences between layers. The slab's free faces can set its gap. The melt's height is fixed by an assumed volume for each oxide, which the added thickness mostly repeats.", "zero_of_the_shifts": "The blank only adds HfO₂ to HfO₂, which should shift nothing, yet its vacuum step lies 0.26 ± 0.05 V from that of the stack with no layer, for an unknown cause. So the zero of these shifts is unsure by about that much, and those from the blank were mostly more negative than the measured ones.", "cells": 119, "threshold_shift_V": {"mean": -0.466, "standard_error": 0.112}, "added_thickness_angstrom": {"mean": 3.512, "standard_error": 0.037}, "slab_gap_r2SCAN_plus_HSE06_opening_eV": {"mean": 4.866, "standard_error": 0.074}, "energy_per_cation_from_crystalline_oxide_eV": {"mean": -0.017, "standard_error": 0.037}, "single_cells_shifts_V": [1.35, 1.78, -1.6, -0.23, -0.08, 1.64, -0.56, -0.61, -0.96, -0.82, -1.35, 0.05, -0.31, -4.57, -1.84, -0.04, 0.76, -0.18, -0.07, -0.4, 0.16, 0.89, -0.92, 1.44, 0.18, 0.86, -2.05, 0.58, -1.16, -0.33, 0.07, -0.04, -2.13, 0.12, 0.57, -0.74, 1.41, -0.73, -1.28, -0.08, -1.04, -1.11, 0.36, -0.39, -0.62, -1.36, -2.77, 0.37, -0.22, -1.24, -1.73, 0.43, -0.68, 0.11, -0.57, -0.59, -0.33, -0.43, -0.77, -1.53, 1.61, -0.59, -0.95, 1.05, -3.8, 0.48, 1.13, -0.92, -0.1, -3.95, -0.3, -0.4, -3.35, -2.82, -0.01, 0.4, -0.78, -1.69, -1.03, -0.09, 0.51, -1.94, -1.02, 0.3, 0.3, -0.34, 0.02, -1.91, 0.1, -1.36, -0.9, -1.52, 0.22, 1.26, 2.53, -0.76, 1.54, -1.92, -0.1, 1.16, 0.56, -2.33, 0.04, -0.53, -1.8, -0.01, -2.28, -0.69, -0.14, -0.32, -0.23, -0.85, -0.82, 2.13, 1.46, -2.13, -1.24, 0.02, -1.08], "report": "Means over 119 cells, each ± its standard error. Learned potentials melted, quenched and relaxed them, and r²SCAN relaxed their middles further.\nLeft out: 5 because an atom of the melt reached an outer face; 4 because the gap was under 0.2 eV.\nThreshold shift from the blank: −0.47 ± 0.11 V. Single cells scatter by 1.23 V, with quartiles of −1.06, −0.34 and +0.17 V.\nThat is a dipole of −0.17 ± 0.04 D for each added cation, counted positive where the hafnia's side is positive.\nFrom the stack with no layer, the shift would be −0.20 ± 0.11 V. The check against measurements didn't settle which zero is better.\nFormal ionic charges on the same atoms, with no electronic screening, would give +0.03 ± 0.34 V from the blank.\nIn 4 of the cells, HSE06 at fixed atoms moves the shift by −0.00 ± 0.03 V. That isn't included.\nNo measured shift was compared for C.\nNo measured shift was compared for Lu.\nC: effective coordination number 2.3, with C–O bonds of 1.21 Å. Of its oxygens, 4% also bind Si and 34% Hf. Its depths have a standard deviation of 1.6 Å.\nLu: effective coordination number 5.2, with Lu–O bonds of 2.19 Å. Of its oxygens, 22% also bind Si and 55% Hf. Its depths have a standard deviation of 2.0 Å.\nAgainst the stack with no layer, Si–O–Si bridges change by +2.4 ± 0.2 a cell, and oxygens on just one Si by −4.7 ± 0.3. Against the blank, whose HfO₂ itself opens about two bridges, they change by +4.4 ± 0.2 and −8.8 ± 0.3.\nThickness added to the stack with no layer: +3.51 ± 0.04 Å. The melt was held 3.43 Å taller, by an assumed 47.3 Å³ for each added cation with its oxygen, so this thickness mostly repeats an input.\nGap of the whole slab: 4.87 ± 0.07 eV, against 5.10 in the blank. It is r²SCAN's mean of 3.76 eV, plus the 1.10 eV that HSE06 adds in 4 of the cells.\nIn r²SCAN the highest filled state lies 93% on O, with 29% in the two unmelted outer layers. In r²SCAN the lowest empty state lies 46% on O, 43% on Hf, 6% on Si, with 65% in the two unmelted outer layers. A state's shares are as our DFT code divides it among the atoms, and another division would give other shares.\nEnergy to take in a cation from CO₂ (space group 205, relaxed in r²SCAN in VASP) and Lu₂O₃ (space group 206, relaxed in r²SCAN in VASP): −0.02 ± 0.04 eV. It includes what the fast quench leaves in the glass.\nIn trials with C alone, no chain of bonds joined the silica to the hafnia in 12 of 16 cells. The shift of such a cell is that of two separate faces with the oxide between them, and not of a bonded gate stack. About half of the carbon was free CO₂.\nr²SCAN's root mean square force on the melted atoms was 0.24 eV/Å before it relaxed them. The largest force left in a cell has a median of 0.49 eV/Å, and is at most 3.18.", "run_times": ["melt and quench of 2 cells with the learned potential PET-MAD, 64 runs (167 atoms): 2,391 to 5,762 s each on 4 vCPUs (AMD EPYC, Intel Xeon).", "r²SCAN relaxation in our DFT code, 122 runs (167 atoms): 195 to 1,183 s each on 16 vCPUs (AMD EPYC, Intel Xeon).", "HSE06 single point in our DFT code, 4 runs (167 atoms): 502 to 599 s each on 16 vCPUs (AMD EPYC).", "r²SCAN relaxation in our DFT code (167 atoms): 534 s on 16 vCPUs (AMD EPYC)."]}